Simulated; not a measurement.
{"formula": "HfZr5", "space_group": "P6/mmm", "property": "Bader charges", "method": {"name": "r²SCAN, with Bader's analysis of the density", "program": "our DFT code", "known_error": "In our tests on over 100 crystals, our DFT code's and VASP's mean charges of an element differed by 0.01 e in the median, and by about 0.3 e at most, in perchlorates, where our DFT code's match a calculation with all the electrons."}, "notes": ["Sites are numbered by element in the order of the structure's list, and are given only where an element's atoms differ by 0.05 e or more.", "A Bader charge is not an oxidation state: in a salt it's usually smaller, and in an alloy it also counts how the atoms share the space.", "Our own script averages the atoms' charges, and gives any maximum of the density on a bond between two like atoms of a non-metal or metalloid to those atoms.", "Electrons between the atoms, as in an electride, count as an atom's unless the density has a maximum there.", "The values leave out spin–orbit coupling."], "values": {"mean_charges_e": {"Hf": 0.31, "Zr": -0.06}, "charges_of_unlike_sites_e": {"Zr1": 0.75, "Zr2": -0.26}, "mean_basin_volumes_Å3": {"Hf": 22.0, "Zr": 23.1}}, "structure": {"cell": {"a": 5.026, "c": 6.282}, "sites": [["Hf", "1a", 0, 0, 0], ["Zr", "1b", 0, 0, 0.5], ["Zr", "4h", "1/3", "2/3", 0.2486]], "relaxed_in": "r²SCAN", "starting_structure": "a calculated one from the Alexandria database"}, "ground_state": {"method": "r²SCAN", "program": "our DFT code", "energy_above_hull_meV_per_atom": 1, "magnetic_order": "none"}, "run_times": {"this_property": ["Our DFT code, r²SCAN single point with Bader charges (6 atoms, 800 k-points): 13 s on 4 vCPUs (AMD EPYC)."]}}